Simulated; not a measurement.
{"formula": "Ac2MgMnO6", "space_group": "Fm-3m", "property": "refractive index and optical absorption", "method": {"name": "r²SCAN+U by independent particles, moved to HSE06's gap, without excitons, local fields, phonons or spin–orbit coupling", "program": "dft", "known_error": "We have no test on magnets, and in our tests on 54 other crystals with direct gaps over 1.2 eV, it missed the refractive index measured below the gap by 3% on average."}, "notes": ["In a magnet one shift for all transitions is crude, and those within an ion's own shell, which colour many such crystals, are missing. Its magnetic order, with its orbitals, has less symmetry than the given structure, and so adds to any difference between polarisations. Domains, or warmth, would average that part out.", "Spin–orbit coupling, which is left out, narrows the band gap by an estimated 0.10 eV, and may move the onsets by as much.", "The onsets share the error of HSE06's gap. In our tests on 44 magnetic insulators of 3d metals, HSE06 missed the measured gap, mostly an edge of absorption, by 0.7 eV on average, and was usually too wide.", "The remaining notes are on the crystal's structure and ground state.", "In our tests on oxides, the gap in r²SCAN with a U missed measured ones by 0.5 eV on average, and was about as often too wide as too narrow.", "With spin–orbit coupling a gap in r²SCAN+U is usually too narrow, so it needn't be nearer the real one than the gap without.", "r²SCAN+U can choose the wrong magnetic order, or give one to a crystal that really has none."], "caution": "Some of these results are doubtful; see the notes after them.", "values": {"refractive_index_at_long_wavelengths": 2.16, "electronic_permittivity": 4.64, "refractive_index_at_589_nm": 2.21, "abbe_number": 28, "onset_of_direct_absorption_at_1_per_μm_eV": 4.24, "onset_above_band_gap_eV": 0.35, "onset_of_direct_absorption_at_10_per_μm_eV": 4.6, "direct_absorption_at_589_nm_per_μm": 0, "efficiency_of_an_ideal_solar_cell_0.5_μm_thick_by_direct_absorption_percent": 0.0}, "structure": {"cell": {"a": 7.863}, "sites": [["Mg", "4a", 0, 0, 0], ["Mn", "4b", 0.5, 0.5, 0.5], ["Ac", "8c", 0.25, 0.25, 0.25], ["O", "24e", 0.2586, 0, 0]], "relaxed_in": "r²SCAN+U (U = 1.7 eV on Mn)", "starting_structure": "a calculated one from the Alexandria database"}, "ground_state": {"method": "r²SCAN+U", "program": "dft", "energy_above_hull_meV_per_atom": 0, "magnetic_order": "antiferromagnetic"}, "notes_on_the_results": {"notes": ["Every transition is moved up by 1.15 eV, which makes the least direct gap 4.01 eV, as in HSE06. The band gap in HSE06 is 3.88 eV, and without phonons nothing is absorbed between the two.", "The transition across r²SCAN+U's least direct gap is forbidden or nearly so: its Kane energy 2|p|²/m is under 0.01 eV. The first transition at that point whose mean Kane energy is 1 eV or more lies 0.69 eV higher.", "Some polarisation reaches 1 per μm at 4.20 eV, and at 4.30 eV all of them do, a spread of 0.10 eV.", "Up to 11 eV, the mean ε₂, smoothed by 0.1 eV, has peaks of 4.9 at 5.2 eV, 3.8 at 6.2 eV, 4.4 at 6.9 eV and 6.6 at 9.3 eV.", "The order of its spins splits polarisations that the given structure makes alike, so the spread of the onsets is unsure, and the birefringence may owe something to that order."]}, "run_times": {"this_property": ["HSE06 single point with band energies (20 atoms, 32 k-points, bands at 1 k-point, spin-polarised): 32 s on 32 vCPUs (AMD EPYC).", "r²SCAN+U single point with independent-particle optics, 2 runs (20 atoms, 216 k-points, spin-polarised): 26 s (1 k-point for the optics, 89 empty bands) and 15 min (113 empty bands, k·p interpolation between the k-points) on 16 vCPUs (AMD EPYC).", "Together these used 4.3 vCPU-hours."]}}